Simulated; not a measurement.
{"formula": "Li2ZnF4", "space_group": "C2/m", "property": "relaxed structure and formation energy", "method": {"name": "r²SCAN", "program": "dft", "known_error": "On oxides and halides in our tests, it missed measured formation enthalpies by 0.07 eV per atom and volumes by 1% on average. Its competing phases and elements may have used any of our builds. Put on one zero, their energies agreed within 0.13 meV per atom in nine of ten, but about one magnetic run in fifty ended in another state."}, "notes": ["The hull is built from a list of measured and predicted phases of these elements, in the same method. Most of those were relaxed by a learned potential and then loosely by DFT, which in a few left the potential's cell as it was.", "A label such as F1 counts that element's sites, in the structure's order.", "The formation energy is relative to bcc Li, hcp Zn and F₂ molecules.", "The gap of a halide in r²SCAN is typically 25 to 35% too narrow, by our tests."], "caution": "Some of these results are doubtful; see the notes after them.", "values": {"formation_energy_eV_per_atom": -2.896, "energy_above_hull_meV_per_atom": 26, "cohesive_energy_eV_per_atom": 4.06, "band_gap_eV": 5.85, "gap_is_direct": false, "least_direct_gap_eV": 5.89, "density_g_per_cm3": 3.25, "volume_Å3_per_atom": 11.32, "magnetic_order": "none", "dimensions_of_bonding": 3, "is_polar": false, "nearest_neighbours_Å": {"Li–F": 1.82, "Zn–F": 2.0}, "neighbours": {"Li": "5 F (4 at 1.82 to 1.93 and 1 at 2.50 Å)", "Zn": "6 F (2 at 2.00 and 4 at 2.06 Å) [ZnF₆ octahedron, angles 80 to 100°]", "F1": "3 Li (2 at 1.87 and 1 at 1.93 Å) and 1 Zn at 2.00 Å", "F2": "2 Li at 1.82 and 2.50 Å and 2 Zn at 2.06 Å"}, "shortest_distances_of_other_pairs_Å": {"Li–Li": 2.69, "Li–Zn": 3.14, "Zn–Zn": 3.15}, "lowest_mixture_of_other_formulas": [{"formula": "LiF", "space_group": "Fm-3m", "share_of_atoms": 0.571, "formation_energy_eV_per_atom": -3.171, "structure_is_from": "the Materials Project"}, {"formula": "ZnF2", "space_group": "P4_2/mnm", "share_of_atoms": 0.429, "formation_energy_eV_per_atom": -2.591, "structure_is_from": "the Materials Project"}], "energy_above_that_mixture_meV_per_atom": 26}, "structure": {"cell": {"a": 10.639, "b": 3.148, "c": 4.928, "beta": 106.27}, "sites": [["Li", "4i", 0.3456, 0, 0.4589], ["Zn", "2a", 0, 0, 0], ["F", "4i", 0.157, 0, 0.338], ["F", "4i", 0.4336, 0, 0.1902]], "relaxed_in": "r²SCAN", "before_relaxation": {"source": "a calculated one from the Alexandria database", "space_group": "C2/m", "cell": {"a": 10.81, "b": 3.201, "c": 5.06, "beta": 107.8}, "sites": [["Li", "4i", 0.3362, 0, 0.4264], ["Zn", "2a", 0, 0, 0], ["F", "4i", 0.1485, 0, 0.3643], ["F", "4i", 0.418, 0, 0.1533]]}}, "notes_on_the_results": {"notes": ["DFT reaches this structure both by itself and after a learned potential has taken the relaxation's first steps. No distortion of lower symmetry was looked for, except any that an order of spins or orbitals brings, so the crystal may be unstable against one.", "Through its 5 F, Li shares edges with 3 Li and 2 Zn, and corners with 2 Li (Li–F–Li 115°) and 3 Zn. Through its 6 F, Zn shares edges with 4 Li and 2 Zn, and corners with 6 Li.", "Learned potentials relaxed some other structures of this formula and put them higher, and DFT didn't calculate them, so one may still be lower. The nearest is in space group I4/mmm, and is estimated to lie about 40 meV per atom higher.", "The relaxed crystal is itself among the listed phases, one from Alexandria.", "No moments survive from a start with parallel spins.", "The band gap is indirect, from a point near k = (0, 0.31, 0.5) to Γ. The least direct gap lies at Γ. Here k is in the reciprocal axes of the conventional cell."]}, "run_times": {"relaxation_and_ground_state": ["The learned potential PET-MAD, first guess at the structure, which DFT may not use (7 atoms): 15 s on 4 vCPUs (AMD EPYC).", "r²SCAN single point, 3 runs (7 atoms): from 5 s (120 k-points, spin-polarised) to 9 s (512 k-points) on 4 vCPUs (Intel Xeon 6975P-C), summing to 22 s.", "r²SCAN relaxation, 2 runs (7 atoms, 5 steps): 10 s (72 k-points) and 12 s (135 k-points) on 4 vCPUs (Intel Xeon).", "r²SCAN single point with band energies, 2 runs (7 atoms, 135 k-points): 4 s (bands at 13 k-points) and 12 s (bands at 234 k-points) on 4 vCPUs.", "Together these used 5.0 vCPU-minutes."]}}